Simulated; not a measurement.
{"formula": "MnSn3", "space_group": "P-1", "property": "Mössbauer parameters", "of": {"nucleus": "119Sn"}, "method": {"name": "r²SCAN", "program": "dft", "known_error": "In our tests its isomer shifts missed 27 measured ones by 0.12 mm/s on average, and its splittings were typically a quarter off, and too large for tin(II)."}, "notes": ["The parameters are for atoms at rest. Velocities are for the γ ray of 23.87 keV. The splitting has the sign of eQVzz, for the excited level's tabulated quadrupole moment Q of −132 mb (Stone, IAEA, INDC(NDS)-0833, 2021). A site's number counts its element's sites in the structure's order.", "The hyperfine field rests on the calculated magnetic order, leaves out its orbital and dipolar parts, and isn't given as a value. At Sb in Pd₂MnSb it was 15% too large (Phys. Rev. C 13, OSTI 7362589).", "The isomer shift is against CaSnO₃ or SnO₂, from the density at the nucleus by a straight line that is fitted to the measured shifts of 27 sites. How well it ranks similar crystals hasn't been tested.", "Spin–orbit coupling is left out, which can move the gradients at and beside Sn. In our tests it moved some heavy elements' by next to nothing, and Bi's in Bi₂Se₃ by over half.", "The gradients are those of the magnetic state, whose order, uneven filling of the orbitals or slight distortion can give a site a gradient or an asymmetry that the structure's symmetry forbids.", "The remaining notes are on the crystal's structure and ground state.", "r²SCAN puts grey tin, the reference for Sn, about 0.1 eV per atom too far below white tin, the metal (against the real difference in Mehl et al., arXiv:2010.07168). So a metal's formation energy can be about 0.1 eV too high for each Sn atom, as our fit to measured intermetallics also finds, with a wide scatter. That changes its energy above the hull only where elemental Sn is a competing phase.", "r²SCAN can give a metal moments that are too large, or that the real one lacks, and can choose the wrong order."], "caution": "The crystal's structure or ground state is in some doubt; see the notes after the results.", "values": {"sites": {"Sn1": {"isomer_shift_mm_per_s": 2.48, "quadrupole_splitting_mm_per_s": 1.5, "Vzz_1e21_V_per_m2": -17.3, "asymmetry": 0.51, "Vzz_axis": "towards a neighbouring Mn", "contact_hyperfine_field_T": null}, "Sn2": {"isomer_shift_mm_per_s": 2.52, "quadrupole_splitting_mm_per_s": 0.93, "Vzz_1e21_V_per_m2": -11.0, "asymmetry": 0.41, "Vzz_axis": "at 13° to its shortest bond (to Mn)", "contact_hyperfine_field_T": null}, "Sn3": {"isomer_shift_mm_per_s": 2.5, "quadrupole_splitting_mm_per_s": 1.59, "Vzz_1e21_V_per_m2": -18.7, "asymmetry": 0.44, "Vzz_axis": "towards a neighbouring Mn", "contact_hyperfine_field_T": null}}, "mean_isomer_shift_mm_per_s": 2.5}, "structure": {"cell": {"a": 5.537, "b": 5.523, "c": 7.1, "alpha": 91.38, "beta": 69.17, "gamma": 74.23}, "sites": [["Mn", "2i", 0.0305, 0.1115, 0.1685], ["Sn", "2i", 0.0783, 0.3573, 0.7905], ["Sn", "2i", 0.2905, 0.7795, 0.4115], ["Sn", "2i", 0.5016, 0.8003, 0.8164]], "relaxed_in": "r²SCAN", "starting_structure": "a calculated one from the Alexandria database"}, "ground_state": {"method": "r²SCAN", "program": "dft", "energy_above_hull_meV_per_atom": 127, "magnetic_order": "antiferromagnetic", "kind_of_order_is_decided_in_this_method": false}, "notes_on_the_results": {"notes": ["At Sn1 the calculation gives a contact hyperfine field of size 19.2 T.", "At Sn2 the calculation gives a contact hyperfine field of size 3.9 T.", "At Sn3 the calculation gives a contact hyperfine field of size 23.5 T.", "By Löwdin's projections, Sn1's valence shell holds 1.61 s and 2.61 p electrons, of which the p orbital along the axis of Vzz holds 1.03 electrons, and the two across it 0.79 each on average; Sn2's valence shell holds 1.61 s and 2.55 p electrons, of which the p orbital along the axis of Vzz holds 0.94 electrons, and the two across it 0.80 each on average; Sn3's valence shell holds 1.65 s and 2.61 p electrons, of which the p orbital along the axis of Vzz holds 1.03 electrons, and the two across it 0.79 each on average. These counts move charge from anions to cations, so they compare only between sites with like neighbours, and to about 0.03 electron. In our tests such counts followed large changes of a gradient, but not always those of about 10%. In a few test crystals an s electron was worth about +3.6 mm/s of shift, and a p electron −0.4.", "The remaining notes are on the crystal's structure and ground state.", "Started from a learned potential's guess instead, DFT relaxes the crystal into another form, with space group C2/m and 24.61 Å³ per atom, which is 58 meV per atom lower.", "Another structure of this formula, one built by analogy with a form of CoSn₃, in space group Cmce, lies 53 meV per atom below the crystal.", "The magnetic order is undecided, since the lowest states are too close to rank with confidence."]}, "run_times": {"this_property": ["r²SCAN single point with electric field gradients, 2 runs (16 atoms, spin-polarised): 2.6 min (256 k-points) and 4.4 min (540 k-points) on 16 vCPUs (AMD EPYC).", "r²SCAN single point (16 atoms, 243 k-points, spin-polarised): 2.6 min on 16 vCPUs (AMD EPYC).", "Together these used 2.5 vCPU-hours."]}}